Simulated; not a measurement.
{"formula": "ScAlO3", "space_group": "Pnma", "property": "the elastic constants, and the bulk, shear and Young's moduli", "method": {"name": "small strains, starting from the crystal as relaxed in optB88-vdW", "program": "VASP 6.6.1", "run_in": "optB88-vdW", "as_run": ["VASP strained the relaxed crystal, in optB88-vdW."], "in_general": "The cell is strained slightly along each independent direction, its atoms are relaxed, and the elastic constants are read from the stresses, in the ground state's own method and magnetic order. The moduli are Hill's means for a dense polycrystal at 0 K. They say how a perfect crystal gives at first, and nothing of when it yields or breaks. Our DFT code, VASP or ABINIT gives the forces and stresses, and our own scripts fit the constants to them. Outside our DFT code they also relax the atoms, and they correct VASP's stress for its cutoff."}, "notes": ["VASP strained the relaxed crystal, in optB88-vdW."], "structure": {"cell": {"a": 5.247, "b": 7.258, "c": 4.951}, "sites": [["Sc", "4c", 0.069, 0.25, 0.4783], ["Al", "4a", 0, 0, 0], ["O", "4c", 0.4544, 0.25, 0.6224], ["O", "8d", 0.1945, 0.5624, 0.6911]], "relaxed_in": "optB88-vdW", "starting_structure": "a measured one from the Crystallography Open Database"}, "values": {"bulk_modulus_in_GPa": 215, "shear_modulus_in_GPa": 122, "Young's_modulus_in_GPa": 309}, "notes_on_the_results": {"notes": ["Elastic constants in GPa (atoms relaxed under strains of about 1%, x along a and y in the plane of a and b): C₁₁ = 435, C₁₂ = 151, C₁₃ = 132, C₂₂ = 301, C₂₃ = 132, C₃₃ = 389, C₄₄ = 118, C₅₅ = 112, C₆₆ = 155.", "A polycrystal, by Hill's mean: bulk modulus 215 GPa, shear modulus 122 GPa, Young's modulus 309 GPa, Poisson's ratio 0.26."]}, "run_times": {"this_calculation": ["The learned potential PET-OMat, finite-difference Hessian to precondition DFT's relaxation, 7 runs (20 atoms): 11 to 13 s each on 4 vCPUs (Intel Xeon), summing to 82 s.", "VASP, optB88-vdW relaxation in a fixed cell for the elastic constants, 7 runs (20 atoms, 96 k-points): from 2.0 min (2 steps) to 3.6 min (3 steps) on 32 vCPUs, summing to 20 min.", "Together these used 11 vCPU-hours."]}}